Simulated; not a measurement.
{"material": "amorphous Ag₂₅Se₇₅", "nominal_atomic_percent": {"Ag": 25.0, "Se": 75.0}, "how_its_cells_were_made": "The learned potential PET-MAD-S 1.6 cooled 6 melts of about 100 atoms (starting temperature 700 to 800 K) at 5.5 to 6.2 K/ps, under 1 GPa and with its pressure corrected to DFT's, to 45% of their starting temperature, and then to 300 K in a few ps. VASP, in r²SCAN+rVV10 without spin, then relaxed each glass's atoms and volume at 0 K. The melts were cooled under a load, which was chosen to bring six trial glasses near their measured densities. So fast a quench leaves more disorder than a real glass has, and the composition may really crystallise or unmix.", "cell": "Number 4 of 6. One cell's values scatter about the glass's.", "atoms_in_the_cell": {"Ag": 26, "Se": 77}, "structure": {"method": "A learned potential's quench, last relaxed in r²SCAN+rVV10 by our DFT code.", "cubic_cell_side_angstrom": 13.732, "positions_angstrom": {"Ag": [[4.0, 3.86, 10.77], [12.56, 4.11, 12.69], [4.71, 3.83, 6.46], [5.94, 0.26, 4.18], [3.72, 6.26, 3.11], [10.13, 1.44, 6.45], [13.39, 2.2, 1.37], [12.21, 10.28, 12.04], [7.95, 9.37, 12.1], [9.11, 6.01, 3.92], [10.33, 8.54, 3.11], [0.95, 5.25, 8.93], [8.11, 2.43, 4.52], [4.38, 13.6, 11.32], [3.04, 9.65, 7.25], [7.12, 11.94, 2.11], [2.92, 7.15, 0.25], [3.0, 11.73, 5.21], [9.53, 4.0, 7.66], [2.73, 9.78, 10.59], [6.91, 4.76, 13.5], [10.34, 12.12, 8.48], [11.75, 11.67, 2.28], [1.53, 11.04, 2.39], [4.58, 2.69, 1.09], [13.2, 5.5, 3.97]], "Se": [[2.97, 3.51, 8.47], [2.35, 9.41, 4.34], [0.16, 9.4, 5.33], [10.48, 8.8, 10.14], [6.87, 2.06, 13.47], [10.22, 3.53, 11.8], [2.56, 2.84, 4.24], [11.08, 1.37, 0.37], [1.04, 5.74, 6.18], [8.59, 6.74, 6.85], [8.59, 7.43, 10.6], [10.18, 1.1, 8.97], [9.92, 10.97, 4.2], [3.36, 2.0, 12.53], [8.29, 7.49, 1.92], [1.45, 5.69, 1.87], [12.36, 1.75, 9.62], [10.92, 4.89, 5.41], [0.22, 8.77, 1.35], [4.23, 6.67, 9.14], [6.96, 3.29, 7.86], [0.92, 5.12, 11.59], [10.8, 2.74, 4.34], [7.79, 11.23, 8.31], [10.55, 4.96, 10.05], [12.2, 4.69, 1.57], [11.72, 9.55, 0.71], [11.26, 11.1, 6.15], [3.97, 0.26, 5.93], [13.34, 7.07, 11.76], [2.04, 3.41, 1.84], [11.41, 12.97, 12.94], [12.49, 11.76, 9.98], [4.95, 12.83, 0.72], [10.59, 8.03, 6.54], [8.46, 11.77, 10.52], [8.0, 0.69, 2.38], [8.83, 10.48, 0.51], [0.5, 13.32, 4.89], [1.9, 1.42, 8.53], [10.35, 0.33, 2.43], [4.01, 0.33, 2.49], [6.64, 1.51, 11.23], [1.68, 11.77, 7.9], [6.73, 3.73, 10.13], [0.55, 3.27, 5.19], [1.08, 12.9, 12.93], [4.8, 9.07, 0.77], [2.12, 7.72, 8.96], [3.91, 0.18, 8.32], [11.75, 7.59, 8.54], [3.26, 5.96, 5.73], [7.95, 13.68, 5.77], [5.36, 8.65, 6.53], [5.12, 7.41, 11.18], [5.73, 4.67, 2.37], [3.4, 10.98, 0.47], [7.1, 9.95, 3.77], [1.12, 8.74, 12.53], [0.09, 13.29, 2.54], [4.94, 8.69, 3.07], [12.87, 8.08, 3.66], [2.05, 12.34, 10.86], [12.2, 13.32, 6.05], [5.13, 10.35, 9.58], [1.06, 1.55, 12.66], [12.38, 3.84, 8.62], [5.98, 10.76, 5.67], [13.68, 10.32, 8.54], [4.6, 5.6, 12.66], [9.87, 4.25, 1.71], [7.07, 13.48, 7.93], [6.56, 4.44, 4.6], [5.88, 11.39, 11.48], [9.07, 12.6, 13.17], [7.22, 7.98, 8.3], [9.14, 6.03, 0.21]]}}, "density": {"method": "The volume that VASP's r²SCAN+rVV10 gave after the learned potential's quench.", "known_error": "It was about 4% under the measured density in 32 chalcogenide glasses and films.", "g_per_cm3": 5.7}, "thermal_conductivity": {"method": "Calculated by the harmonic theory of Allen and Feldman, in r²SCAN+rVV10 without spin, by our plane-wave PAW DFT code. That relaxed the cell's atoms again at its volume, to 0.003 eV/Å, and found its force constants by perturbation theory, at 420 eV and Γ. They were interpolated to 4×4×4 wavevectors. The long-ranged forces of the Born charges are left out in this cell, where the filled and empty levels at that k-point, which may be a defect's, lie within 0.5 eV, and the levels there are smeared by 0.05 eV. A mode's diffusivity sums its couplings to the others by the heat flux, and we gave that sum's delta function a Gaussian's standard deviation of 0.32 meV, which is four spacings of the lower half of the modes. The modes have Bose–Einstein statistics, and the structure is frozen at every temperature. Anharmonicity, the long free paths of sound waves, any electrons' heat and a film's interfaces are left out.", "known_error": "It usually reads low, and it failed its check on changes. For about 35 chalcogenide glasses and films at room temperature, it gave a median of about 0.75 of the measured value, and 0.6 to 1.15 for eight in ten. Most bulk selenides read about 0.7, as did Ge₂Sb₂Te₅, the best-measured film, while one laboratory's films and two Te-rich glasses mostly read high. It followed the changes among bulk Ge–Ga–Se glasses, but among like tellurides it did worse than assuming none. Other temperatures are unchecked, and many such glasses soften or crystallise below 600 K.", "at_300_k_w_per_m_k": 0.186, "along_x_y_and_z_at_300_k_w_per_m_k": [0.192, 0.171, 0.196], "by_temperature_w_per_m_k": {"100 K": 0.171, "150 K": 0.18, "200 K": 0.184, "250 K": 0.185, "300 K": 0.186, "400 K": 0.187, "500 K": 0.188, "600 K": 0.188}}, "run_times": ["r²SCAN+rVV10 relaxation, perturbation theory and Allen–Feldman sums in our DFT code (103 atoms): 3,791 s on 16 vCPUs (AMD EPYC)."]}